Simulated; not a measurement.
{"film": "amorphous Hf₂Si₂O₅N₂", "guest": "Ca", "charge": "+2", "method": "Plane-wave PAW DFT in our DFT code, at Γ, in fixed periodic cells with one added atom of the guest. Many starts were proposed by a learned potential, and r²SCAN found every structure here, with a cutoff of 330 eV, coarse grids and a held total spin. Energies are single points at those structures, with a free spin and the program's search for lower electronic states, in r²SCAN, r²SCAN+rVV10 and PBEsol at 570 eV, and in HSE06 and DD-PBE0 at 510 eV. (The cutoffs are smooth, and the program's warnings quote their upper ends, 10% higher.) Another method may prefer another site, spin or path than r²SCAN's. DD-PBE0 is PBE0 with 1/ε∞ of exact exchange, here 0.27. A full shell with a wide gap was tested for a magnetic state only in r²SCAN. There is no spin–orbit coupling, and no thermal or zero-point term. A cell's highest filled and lowest empty Kohn–Sham levels are given where they lie at the guest, shifted for its images, which can put them outside the gap.", "cells": "The film is modelled by 6 periodic cells, with no surface, which were chosen from 12 for a low energy, a wide gap and few dangling bonds. First the learned potential PET-MAD-S 1.6 quenched them from the melt at a median rate of about 70 K/ps, with springs to keep hot anions from pairing. r²SCAN, in an earlier build of our DFT code, then aged each by keeping whichever of over 100 local disturbances lowered it, and r²SCAN+rVV10 relaxed it to zero stress. This record uses 2 of them.", "check_against_measurements": "This film and charge haven't been checked. In the method's main check, which it missed, singly charged ions' barriers in SiO₂ and As₂Se₃ were about a quarter too low. Six looser comparisons were from 56% too low to 31% too high, and four disputed or doubtful measurements were missed by factors of 2 to 9.", "known_errors": "Cells' barriers scatter by a median 21% of their mean. A missed chain leaves a barrier too high, and a missed site too low. Searched twice as hard from another seed, 11 barriers under 2.8 eV moved by a mean of 7% (37% at worst). Higher ones are usually too high: 11 moved by a mean of 12% (39% at worst), mostly downwards. The RPA, at r²SCAN's structures, differed from 113 full shells' barriers by a mean of 4%, and VASP's r²SCAN from 14 barriers by 1%. In cells four times as large, 9 barriers at charge +1 moved by a mean of 1.4%, and 3 other saddles weren't found again. Real films have rarer and deeper traps, and other defects, than a few small cells do.", "film_alone": {"atoms_in_a_cell": {"Hf": 20, "N": 20, "O": 50, "Si": 20}, "density_g_per_cm3": 6.31, "r²SCAN_permittivity_at_Γ_as_a_median_of_three_cells": {"static": 11.9, "optical": 3.76}, "gap_at_Γ_eV": {"r²SCAN": 3.48, "r²SCAN+rVV10": 3.44, "PBEsol": 3.03, "HSE06": 4.38, "DD-PBE0": 5.3}}, "definitions": "A cell's barrier is the highest top on the lowest chain of hops found that takes the guest from its lowest site to a site at least 10 Å away, and counts from the lowest site. The search, in r²SCAN, pulled the guest from the low sites in many directions, ran elastic bands between some of them, converged the saddles that mattered, and relaxed to both sides of each. The other methods were run only at the first site and r²SCAN's one or two highest tops, so they can miss their own highest. It's that atom's own barrier, with no field and no other defect. The charge is the whole cell's, and the barrier has no correction for its images. The film's strain energy is that of its atoms as they stand, with the guest taken away, over the untouched film. Its lasting change compares the last site with the first, each emptied and relaxed. Two of the film's atoms count as bonded up to 0.33 Å over their covalent radii's sum, unless both are Si, Ge, B or P and they share two or more N, O or C neighbours. A bond is listed as broken or made only if their distance also changes by over 0.5 Å, and a metal's contacts with metals, Si or Ge aren't listed.", "this_charge's_mean_energy_over_the_stablest_at_mid-gap_eV": {"r²SCAN": 0.0, "HSE06": 0.0}, "mean_barrier_eV": {"r²SCAN": 3.0, "r²SCAN+rVV10": 3.0, "PBEsol": 2.71, "HSE06": 2.97, "DD-PBE0": 2.98}, "methods_spread_percent_of_r²SCAN's": 10, "methods_agree_on_the_cells'_order": true, "rates": {"about": "log₁₀ of the rate a second of such a move, from each method's mean barrier, with an assumed prefactor of 10¹³ a second, no field, and the film and the charge unchanged. An error of 0.2 eV is 1.5 powers of ten at 400 °C.", "100 °C": {"r²SCAN": -27.5, "r²SCAN+rVV10": -27.5, "PBEsol": -23.6, "HSE06": -27.1, "DD-PBE0": -27.2, "r²SCAN's_slowest_and_fastest_cells": [-31.2, -23.8]}, "400 °C": {"r²SCAN": -9.5, "r²SCAN+rVV10": -9.5, "PBEsol": -7.3, "HSE06": -9.2, "DD-PBE0": -9.3, "r²SCAN's_slowest_and_fastest_cells": [-11.5, -7.4]}}, "by_cell": {"cell 1": {"search": "3 paths that a learned potential proposed, 406 pulls and 20 bands met 101 sites and 29 converged saddles, in 11,945 force calls, of which the last 4,734 gained little or nothing.", "barrier_eV": {"r²SCAN": 3.27, "r²SCAN+rVV10": 3.28, "PBEsol": 2.92, "HSE06": 3.17, "DD-PBE0": 3.18}, "r²SCAN": {"lowest_site": {"film's_bonds_changed": {"broken": {"Hf–O": 7, "Hf–N": 2}, "made": {"Hf–O": 6, "Hf–N": 4}}, "neighbours_Å": "O 2.21, O 2.29, O 2.35, N 2.45, O 2.49, O 2.96", "guest's_Bader_charge_e": 1.62, "cell's_moment_μB": 0, "film's_strain_energy_eV": 1.86, "atoms_within_3.6_Å_of_the_guest_xyz": "O -1.88 0.33 -1.11; O 0.69 -0.09 2.18; O -0.23 -1.86 -1.43; N 2.15 0.09 -1.18; O -1.57 -1.47 1.27; O -0.15 1.99 -2.19; Si 1.97 0.92 2.26; Si -1.72 1.56 -2.13; O 1.73 2.29 1.39; Hf -0.94 -1.05 3.14; Si 3.46 0.44 -0.20; Hf -2.12 -1.36 -2.43; Hf 1.85 1.38 -2.73; Hf 0.23 -3.53 -0.50"}, "highest_top": {"distance_from_the_lowest_site_Å": 2.9, "film's_bonds_changed_since_then": {"broken": {"Hf–O": 4, "Hf–N": 3, "Si–N": 1, "Si–O": 1}, "made": {"Hf–O": 5, "Hf–N": 3, "Si–N": 2, "Si–O": 1}}, "neighbours_Å": "O 2.20, O 2.23, N 2.34, O 2.35, O 2.64, O 2.94", "guest's_Bader_charge_e": 1.56, "cell's_moment_μB": 0, "film's_strain_energy_eV": 2.76, "atoms_within_3.6_Å_of_the_guest_xyz": "O -1.10 1.90 0.13; O -0.42 -2.18 -0.26; N 1.45 1.79 -0.43; O 2.01 -1.03 0.62; O -0.91 0.63 2.40; Si 0.24 2.80 0.32; Hf -2.56 0.68 1.19; O -2.87 -0.25 -0.62; O 0.58 -1.56 -2.56; O -2.03 -1.53 1.73; Si -0.93 -2.64 1.30; Hf 3.13 0.72 0.08; Hf 1.57 -2.65 -1.16; Hf -1.40 -1.89 -2.40; Si 1.79 1.97 -2.12; N 0.61 1.33 -3.13; O 0.36 -2.61 2.31"}, "hops": [{"top_eV": 1.23, "neighbours_at_the_top_Å": "O 2.28, O 2.30, O 2.36, O 2.42, O 2.47, N 2.58", "next_site_eV": 0.12, "neighbours_there_Å": "O 2.27, O 2.31, O 2.36, O 2.41, N 2.41, O 2.56", "guest_moves_Å": 0.1, "film's_largest_move_Å": 2.3, "lesser_sites_passed": 1}, {"top_eV": 1.53, "neighbours_at_the_top_Å": "O 2.27, O 2.31, O 2.35, N 2.40, O 2.43, O 2.51", "next_site_eV": 1.08, "neighbours_there_Å": "O 2.28, O 2.31, O 2.37, N 2.40, O 2.40, O 2.53", "guest_moves_Å": 0.1, "film's_largest_move_Å": 1.3}, {"top_eV": 2.4, "neighbours_at_the_top_Å": "O 2.23, O 2.30, O 2.37, O 2.38, N 2.39, O 2.53", "next_site_eV": 0.54, "neighbours_there_Å": "O 2.20, O 2.28, O 2.37, O 2.38, N 2.39, O 2.56", "guest_moves_Å": 0.1, "film's_largest_move_Å": 1.6}, {"top_eV": 3.27, "neighbours_at_the_top_Å": "O 2.20, O 2.23, N 2.34, O 2.35, O 2.64, O 2.94", "next_site_eV": 1.99, "neighbours_there_Å": "O 2.16, O 2.29, O 2.39, O 2.53, O 2.54, N 2.60, N 2.71, O 2.97", "guest_moves_Å": 5.6, "film's_largest_move_Å": 1.1}, {"top_eV": 2.88, "neighbours_at_the_top_Å": "O 2.15, O 2.26, N 2.37, O 2.41, N 2.75, N 2.83", "next_site_eV": 0.87, "neighbours_there_Å": "O 2.27, O 2.35, O 2.38, N 2.52, N 2.53, O 2.72, N 3.02", "guest_moves_Å": 5.4, "film's_largest_move_Å": 1.0}], "film's_bonds_changed_at_the_end": {"broken": {"Hf–O": 5, "Hf–N": 3, "Si–N": 1, "Si–O": 2}, "made": {"Hf–O": 6, "Hf–N": 3, "Si–N": 2, "Si–O": 1}}, "lasting_change_in_the_film_eV": 0.04}}, "cell 2": {"search": "164 pulls and 7 bands met 51 sites and 8 converged saddles, in 5,614 force calls, of which the last 3,719 gained little or nothing.", "barrier_eV": {"r²SCAN": 2.72, "r²SCAN+rVV10": 2.73, "PBEsol": 2.5, "HSE06": 2.76, "DD-PBE0": 2.77}, "r²SCAN": {"lowest_site": {"film's_bonds_changed": "none", "neighbours_Å": "O 2.44, O 2.46, N 2.55, O 2.59, N 2.75, O 2.85, N 2.85", "guest's_Bader_charge_e": 1.64, "cell's_moment_μB": 0, "film's_strain_energy_eV": 1.41, "atoms_within_3.6_Å_of_the_guest_xyz": "O -0.75 2.27 -0.45; O 2.45 0.22 0.06; N 1.07 1.59 1.67; O 1.16 -0.53 -2.26; N -1.59 -1.24 1.86; O -1.86 1.51 1.54; N 1.41 -1.70 1.80; Si 2.44 1.74 0.72; Si 2.71 -1.23 0.82; Si -0.13 -1.48 2.70; O 0.34 1.93 -2.75; N 2.55 -2.22 -0.59; Hf -0.51 3.01 1.59; Hf -2.83 1.98 -0.33"}, "highest_top": {"distance_from_the_lowest_site_Å": 4.9, "film's_bonds_changed_since_then": "none", "neighbours_Å": "O 2.10, O 2.11, O 2.21, O 2.40, N 2.69", "guest's_Bader_charge_e": 1.56, "cell's_moment_μB": 0, "film's_strain_energy_eV": 2.21, "atoms_within_3.6_Å_of_the_guest_xyz": "O 1.09 0.05 1.80; O -1.64 0.59 1.19; O 0.30 -0.32 -2.16; O -1.80 0.77 -1.39; N 2.49 -0.87 -0.52; Si 1.47 -1.39 -1.79; Si 2.40 -0.83 1.30; Si -1.30 -0.31 -2.55; Si -2.63 1.21 0.06; O 0.70 -2.68 -1.16; Hf -0.46 1.18 2.89; O -3.09 -1.83 -0.06"}, "hops": [{"top_eV": 0.34, "neighbours_at_the_top_Å": "O 2.42, N 2.51, N 2.61, O 2.66, N 2.77", "next_site_eV": 0.14, "neighbours_there_Å": "O 2.38, N 2.51, O 2.58, N 2.63, N 2.70, N 3.07", "guest_moves_Å": 1.8, "film's_largest_move_Å": 0.4}, {"top_eV": 0.75, "neighbours_at_the_top_Å": "O 2.32, N 2.52, O 2.67, O 2.69", "next_site_eV": 0.54, "neighbours_there_Å": "O 2.31, O 2.31, O 2.40, N 2.64", "guest_moves_Å": 1.9, "film's_largest_move_Å": 0.8}, {"top_eV": 2.72, "neighbours_at_the_top_Å": "O 2.10, O 2.11, O 2.21, O 2.40, N 2.69", "next_site_eV": 0.42, "neighbours_there_Å": "O 2.30, O 2.33, N 2.35, O 2.46, O 2.52, O 2.62, O 2.94", "guest_moves_Å": 3.8, "film's_largest_move_Å": 0.8, "lesser_sites_passed": 1}, {"top_eV": 0.9, "neighbours_at_the_top_Å": "O 2.29, O 2.32, N 2.33, O 2.38, O 2.47, O 2.55", "next_site_eV": 0.55, "neighbours_there_Å": "O 2.27, N 2.31, O 2.32, O 2.40, O 2.40, O 2.51, O 2.87", "guest_moves_Å": 0.2, "film's_largest_move_Å": 1.6}, {"top_eV": 1.22, "neighbours_at_the_top_Å": "O 2.30, N 2.31, O 2.33, O 2.44, O 2.47, O 2.47, O 2.74", "next_site_eV": 1.05, "neighbours_there_Å": "O 2.30, N 2.31, O 2.35, O 2.49, O 2.56, O 2.59, O 2.82", "guest_moves_Å": 0.2, "film's_largest_move_Å": 1.5}, {"top_eV": 2.18, "neighbours_at_the_top_Å": "O 2.12, O 2.15, N 2.35, N 2.36", "next_site_eV": 2.16, "neighbours_there_Å": "O 2.11, O 2.23, N 2.30, N 2.42, N 2.73, O 2.86", "guest_moves_Å": 4.6, "film's_largest_move_Å": 0.9, "lesser_sites_passed": 1}], "film's_bonds_changed_at_the_end": {"broken": {"Hf–N": 2, "Hf–O": 1, "Si–O": 1}, "made": {"Hf–O": 4, "Si–O": 1}}, "lasting_change_in_the_film_eV": 0.46}}}, "run_times": ["further relaxations at one charge, in r²SCAN at the searches' cutoff, in our DFT code, 2 runs (111 atoms): 76 to 85 s each on one H100.", "a stretch of the search for hops, in r²SCAN at the searches' cutoff, in our DFT code, 3 runs (111 atoms): 408 to 1,070 s each on one H100.", "searches for saddles and their ends with a learned potential, and not DFT, 2 runs (111 atoms): 460 to 499 s each on one shared H100.", "saddles from proposed paths, in r²SCAN at the searches' cutoff, in our DFT code (111 atoms): 117 s on one H100.", "bands that could complete a lower chain, in r²SCAN at the searches' cutoff, in our DFT code (111 atoms): 17 s on one H100.", "single points in r²SCAN, with the search for lower states, in our DFT code, 8 runs (110 to 111 atoms): 113 to 816 s each on 8 vCPUs (AMD EPYC 9755).", "single points in r²SCAN, then r²SCAN+rVV10, then PBEsol, with the search for lower states, in our DFT code, 4 runs (111 atoms): 196 to 210 s each on 8 vCPUs (AMD EPYC 9755).", "single points in HSE06, then DD-PBE0, with the search for lower states, in our DFT code, 4 runs (111 atoms): 17 to 21 s each on one H100.", "relaxations of the film with the guest taken out, in r²SCAN at the searches' cutoff, in our DFT code, 2 runs (110 atoms): 384 to 501 s each on 4 vCPUs (AMD EPYC 9755)."]}